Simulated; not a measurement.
{"formula": "Sc2TiZn3", "space_group": "P4/mmm", "property": "a calculation that gave no result", "of": {"calculation": "magnetocrystalline anisotropy", "settings": {"functional": "r2SCAN", "self-consistent": false}}, "method": {"name": "magnetocrystalline anisotropy, for the crystal as relaxed in r²SCAN", "program": "dft"}, "notes": ["The remaining notes are on the crystal's structure and ground state.", "r²SCAN can give a metal moments that are too large, or that the real one lacks, and can choose the wrong order."], "caution": "The crystal's structure or ground state is in some doubt; see the notes after the results.", "structure": {"cell": {"a": 3.3, "c": 9.598}, "sites": [["Sc", "2g", 0, 0, 0.3244], ["Ti", "1a", 0, 0, 0], ["Zn", "1d", 0.5, 0.5, 0.5], ["Zn", "2h", 0.5, 0.5, 0.1507]], "relaxed_in": "r²SCAN", "starting_structure": "a calculated one from the Alexandria database"}, "ground_state": {"method": "r²SCAN", "program": "dft", "energy_above_hull_meV_per_atom": 21, "magnetic_order": "antiferromagnetic"}, "notes_on_the_results": {"notes": ["The anisotropy is not settled, since the spins' response to spin–orbit coupling could not be solved.", "The remaining notes are on the crystal's structure and ground state.", "In its magnetic order, a distortion strains the crystal by up to 0.2%, which is averaged out in the structure that is given."]}, "run_times": {"this_calculation": ["r²SCAN single point with force-theorem magnetic anisotropy, stopped by an error (12 atoms, 220 k-points, spin-polarised): 75 s on 16 vCPUs (Intel Xeon)."]}}